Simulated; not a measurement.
{"material": "amorphous SiO₂/largely crystalline HfO₂ with an oxide layer of 50% Gd and 50% Sc, at 3.6×10¹⁴ cations/cm²", "family": "thinner and thicker dipole layers between amorphous silica and largely crystalline hafnia", "design": {"dopant": "Gd", "codopant": "Sc", "share": 50, "cations": 4}, "added_cations_1e14_per_cm2": {"Gd": 1.81, "Sc": 1.81}, "method": "Learned potentials made this structure. NEP89 quenched the two films, and PET-MAD relaxed them, and then, with every mass set to 25 u, melted the middle of the stack at 5000 K, held it at 3200 K for 4.5 ps, cooled it to 1400 K in 9 ps and then to 100 K, and relaxed it. r²SCAN in VASP at 420 eV (PAW, Γ point, dipole correction) then relaxed it for up to 12 steps, towards 0.12 eV/Å. Atoms tagged 0 stayed where the potentials put them, and those tagged 2 moved as one body. A threshold shift is the vacuum step of a blank, which is the same stack with a layer of HfO₂, less this stack's. The learned potential is poor for open 4f shells, so it melted Y in place of Gd, and only the DFT relaxation tells the two apart. There Gd is trivalent, with its 4f electrons held in the core, so their levels are left out of the gap. Our DFT code has no PAW file of Eu, Gd or Yb with 4f in the core, so VASP calculated these cells. The undoped ones are our DFT code's. The blank's layer has as many cations as this one. What HSE06 adds to the blank is taken from a blank with eight. No cell was tested for whether bonds still join the silica to the hafnia.", "check_against_measurements": "At this dose the method failed its check. With La, Al and Y, mean shifts from the blank were 0.165 V off, where predicting no shift gives 0.166, though the three came out in the measured order. From the stack with no layer, which wasn't the check's zero, they were 0.05 V off. The measured values were interpolated or scaled from other doses, and the other elements and quantities are unchecked at this one. Measured with Gd alone, in other stacks: about −0.35 V from a cap of unknown dose, though +0.11 V without the gate's silicon overlayer (Caraveo-Frescas et al., Applied Physics Letters, 2012). Measured with Sc alone, in other stacks: −0.05 V for a whole film of its oxide, with fixed charge taken out (Adachi et al., ECS Transactions 11(4), 157, 2007).", "limits": "There is no silicon channel, gate metal or fixed charge, and the layer was put at the interface by hand. The potentials have no explicit long-range electrostatics. PET-MAD's energies favour large dipoles more than r²SCAN's do, so it probably exaggerates differences between layers. The slab's free faces can set its gap. The melt's height is fixed by an assumed volume for each oxide, which the added thickness mostly repeats.", "note": "This is one small glass. Its step scatters from glass to glass by 0.6 to 1.2 V, depending on the layer, so only the mean of many is a prediction. A state's shares are of its weight inside VASP's PAW spheres, and another division would give other shares.", "zero_of_the_shifts": "The blank only adds HfO₂ to HfO₂, which should shift nothing, yet its vacuum step lies 0.21 ± 0.05 V from that of the stack with no layer, for an unknown cause. So the zero of these shifts is unsure by about that much, and those from the blank were mostly more negative than the measured ones. This layer's mean shift is negative from the blank and positive from the stack with no layer, so the calculation doesn't show which way it moves a threshold.", "threshold_shift_of_all_cells_V": {"mean": -0.132, "standard_error": 0.083, "cells": 128, "mean_from_the_stack_with_no_layer": 0.081}, "r2SCAN": {"vacuum_step_hafnia_less_silica_eV": -0.516, "slab_gap_eV": 3.319, "highest_filled_state_shares": {"O": 0.93, "Si": 0.0, "Hf": 0.07, "Gd": 0.0, "Sc": 0.0}, "lowest_empty_state_shares": {"O": 0.14, "Si": 0.0, "Hf": 0.83, "Gd": 0.01, "Sc": 0.01}, "threshold_shift_V": -1.959, "largest_force_left_eV_per_angstrom": 0.22, "dopants": {"Gd": {"effective_coordination_number": 4.64, "oxygen_bond_angstrom": 2.231, "share_of_its_oxygens_on_Si": 0.7, "share_of_its_oxygens_on_Hf": 0.3}, "Sc": {"effective_coordination_number": 4.72, "oxygen_bond_angstrom": 2.078, "share_of_its_oxygens_on_Si": 0.44, "share_of_its_oxygens_on_Hf": 0.44}}, "Si_O_Si_bridges": 44, "oxygens_on_one_Si": 9, "O_O_bonds": 0}, "structure_from_the_learned_potentials": {"cell_angstrom": [10.5, 10.5, 28.0], "elements": "O O O O O O Si Si Si O O O Si O Si Si Si Si O O O O O Si O O O Si O O Si O O O Si O O O Si O O Si O O O O O Si Si O Si O O O O O Si O O Si O Si O Si Si Si O O Si O O O O Hf Hf O Hf Hf O O Hf O O O Hf O O O O O O O Hf O Hf O O O O O Hf Hf O O O Hf Hf Hf O Hf O Hf O O O Hf O Hf O O O O O Hf O O O O O Hf O O Hf O Hf O O O Hf O O Hf Hf O O O O O Gd Sc Sc O Gd O", "tags": "1100110000001101000110000111010110110110110000010000101110000101010101111222211212222121212221212122212221121111211212122121111222121111111122121111111111", "positions_angstrom": [[9.468, 8.356, 14.535], [2.969, 5.938, 11.025], [2.245, 6.961, 6.117], [9.739, 0.756, 5.33], [9.653, 1.607, 9.532], [7.602, 10.24, 9.709], [4.377, 3.445, 6.898], [8.325, 4.834, 6.679], [2.793, 5.748, 7.045], [3.972, 4.904, 6.266], [1.731, 2.239, 8.969], [9.006, 8.667, 5.658], [5.581, 9.001, 14.061], [4.508, 9.162, 12.819], [6.05, 4.673, 8.907], [8.628, 0.744, 10.449], [5.438, 9.182, 6.735], [8.047, 7.608, 6.455], [8.058, 1.578, 7.101], [1.001, 1.435, 11.368], [4.045, 8.102, 10.37], [2.16, 9.079, 7.868], [0.265, 2.458, 6.907], [9.608, 6.411, 8.69], [4.755, 3.789, 8.459], [6.927, 3.935, 10.087], [2.095, 7.241, 13.415], [0.866, 10.266, 11.45], [3.973, 8.956, 6.059], [8.871, 4.188, 11.925], [6.451, 1.424, 6.979], [7.785, 1.794, 11.378], [3.204, 4.84, 13.324], [10.213, 9.863, 7.538], [10.133, 4.919, 11.229], [0.355, 3.836, 10.295], [1.187, 9.284, 5.46], [5.434, 5.968, 9.688], [3.577, 3.936, 14.619], [9.506, 5.06, 7.791], [9.527, 6.086, 10.267], [2.274, 5.906, 12.533], [5.422, 9.258, 8.378], [1.712, 4.614, 7.517], [3.032, 2.526, 6.785], [6.487, 8.022, 6.328], [5.645, 2.652, 6.267], [3.921, 6.574, 9.869], [9.346, 2.083, 6.241], [3.34, 6.514, 8.358], [2.411, 8.58, 6.332], [6.914, 4.845, 7.526], [5.011, 10.21, 15.012], [8.411, 7.38, 8.064], [0.738, 9.46, 10.015], [9.518, 10.382, 11.482], [0.557, 2.27, 10.063], [0.404, 7.352, 8.461], [8.251, 6.157, 5.742], [1.647, 2.975, 7.539], [6.047, 0.08, 6.175], [4.046, 9.403, 11.263], [5.942, 1.275, 8.512], [7.502, 3.4, 11.509], [10.173, 9.781, 5.917], [6.026, 10.403, 9.343], [8.738, 3.546, 5.757], [5.124, 10.458, 10.672], [0.667, 8.96, 8.481], [6.645, 3.542, 12.872], [2.65, 10.149, 11.533], [3.709, 2.409, 14.169], [0.761, 9.841, 13.045], [1.935, 4.342, 21.137], [8.932, 4.336, 21.143], [0.184, 0.201, 20.846], [0.189, 6.926, 22.239], [7.224, 8.004, 18.547], [8.956, 6.776, 18.664], [7.186, 5.452, 20.858], [9.011, 0.124, 17.218], [7.186, 0.202, 20.852], [5.438, 5.782, 22.67], [0.168, 2.923, 20.654], [3.685, 1.673, 22.238], [10.46, 3.999, 16.932], [1.934, 0.533, 22.656], [3.653, 6.016, 17.263], [5.432, 2.97, 22.623], [8.899, 9.312, 19.007], [1.944, 8.226, 22.602], [3.702, 8.175, 20.65], [0.18, 1.674, 22.237], [0.717, 5.407, 12.3], [3.693, 6.928, 22.238], [0.667, 1.23, 17.539], [8.939, 8.223, 22.615], [7.142, 6.521, 16.972], [1.939, 5.786, 22.662], [1.927, 2.973, 22.604], [5.439, 9.588, 21.134], [8.972, 5.372, 17.17], [8.935, 0.528, 22.663], [3.688, 0.202, 20.844], [5.443, 8.224, 22.613], [7.227, 2.733, 18.545], [5.25, 10.342, 17.1], [5.438, 4.337, 21.146], [7.443, 9.128, 16.785], [1.733, 5.201, 17.285], [1.73, 4.036, 18.914], [5.49, 5.343, 17.405], [5.43, 0.528, 22.661], [8.92, 1.588, 18.652], [8.208, 5.581, 14.911], [7.183, 1.674, 22.245], [6.701, 1.18, 17.46], [8.934, 9.587, 21.136], [1.921, 9.302, 19.001], [8.942, 5.78, 22.667], [3.693, 2.924, 20.657], [7.332, 3.867, 16.76], [3.69, 5.45, 20.853], [0.14, 7.945, 18.518], [7.111, 9.276, 13.642], [5.627, 4.034, 18.867], [8.925, 0.931, 15.448], [8.926, 2.971, 22.621], [7.181, 2.921, 20.66], [1.937, 9.592, 21.13], [2.51, 4.166, 15.78], [0.185, 5.449, 20.852], [3.621, 7.678, 18.627], [5.581, 9.376, 18.922], [0.103, 2.809, 18.548], [8.846, 4.134, 18.926], [1.8, 6.766, 18.739], [5.104, 4.484, 15.277], [2.084, 10.36, 17.249], [5.495, 6.8, 18.822], [0.183, 8.173, 20.653], [7.191, 6.928, 22.245], [6.987, 4.112, 14.733], [7.192, 8.172, 20.655], [5.692, 7.564, 14.755], [2.017, 9.949, 15.284], [3.701, 8.868, 17.093], [0.181, 6.53, 16.766], [3.137, 0.432, 13.795], [0.938, 8.376, 14.557], [7.67, 7.66, 15.172], [0.103, 9.253, 16.989], [9.004, 10.287, 13.666], [3.712, 0.994, 17.325]]}, "structure_after_r2SCAN": {"cell_angstrom": [10.5, 10.5, 28.0], "elements": "O O O O O O Si Si Si O O O Si O Si Si Si Si O O O O O Si O O O Si O O Si O O O Si O O O Si O O Si O O O O O Si Si O Si O O O O O Si O O Si O Si O Si Si Si O O Si O O O O Hf Hf O Hf Hf O O Hf O O O Hf O O O O O O O Hf O Hf O O O O O Hf Hf O O O Hf Hf Hf O Hf O Hf O O O Hf O Hf O O O O O Hf O O O O O Hf O O Hf O Hf O O O Hf O O Hf Hf O O O O O Gd Sc Sc O Gd O", "tags": "1100110000001101000110000111010110110110110000010000101110000101010101111222211212222121212221212122212221121111211212122121111222121111111122121111111111", "positions_angstrom": [[9.343, 8.173, 14.412], [2.958, 5.911, 11.0], [2.245, 6.961, 6.117], [9.739, 0.756, 5.33], [9.644, 1.598, 9.501], [7.581, 10.236, 9.703], [4.377, 3.445, 6.898], [8.325, 4.834, 6.679], [2.793, 5.748, 7.045], [3.972, 4.904, 6.266], [1.731, 2.239, 8.969], [9.006, 8.667, 5.658], [5.458, 8.828, 14.016], [4.427, 9.079, 12.766], [6.05, 4.673, 8.907], [8.615, 0.746, 10.425], [5.438, 9.182, 6.735], [8.047, 7.608, 6.455], [8.058, 1.578, 7.101], [0.96, 1.429, 11.367], [4.002, 8.104, 10.321], [2.16, 9.079, 7.868], [0.265, 2.458, 6.907], [9.608, 6.411, 8.69], [4.755, 3.789, 8.459], [6.915, 3.922, 10.076], [2.105, 7.207, 13.364], [0.823, 10.258, 11.432], [3.973, 8.956, 6.059], [8.818, 4.191, 11.926], [6.451, 1.424, 6.979], [7.776, 1.789, 11.357], [3.119, 4.744, 13.264], [10.213, 9.863, 7.538], [10.082, 4.909, 11.225], [0.306, 3.826, 10.287], [1.187, 9.284, 5.46], [5.434, 5.97, 9.686], [3.402, 3.842, 14.582], [9.506, 5.06, 7.791], [9.493, 6.083, 10.259], [2.245, 5.862, 12.495], [5.422, 9.258, 8.378], [1.712, 4.614, 7.517], [3.032, 2.526, 6.785], [6.487, 8.022, 6.328], [5.645, 2.652, 6.267], [3.915, 6.566, 9.865], [9.346, 2.083, 6.241], [3.34, 6.514, 8.358], [2.411, 8.58, 6.332], [6.914, 4.845, 7.526], [4.844, 9.964, 15.025], [8.411, 7.38, 8.064], [0.71, 9.455, 10.0], [9.499, 10.367, 11.445], [0.541, 2.265, 10.057], [0.404, 7.352, 8.461], [8.251, 6.157, 5.742], [1.647, 2.975, 7.539], [6.047, 0.08, 6.175], [3.994, 9.394, 11.228], [5.942, 1.275, 8.512], [7.463, 3.386, 11.507], [10.173, 9.781, 5.917], [6.004, 10.404, 9.35], [8.738, 3.546, 5.757], [5.092, 10.453, 10.671], [0.667, 8.96, 8.481], [6.558, 3.491, 12.844], [2.598, 10.137, 11.491], [3.602, 2.31, 14.173], [0.715, 9.777, 13.007], [1.682, 4.038, 21.085], [8.679, 4.032, 21.091], [-0.07, -0.103, 20.793], [-0.064, 6.622, 22.186], [6.988, 7.738, 18.503], [8.698, 6.511, 18.626], [6.933, 5.147, 20.806], [8.866, -0.16, 17.23], [6.933, -0.102, 20.8], [5.185, 5.478, 22.617], [-0.085, 2.618, 20.602], [3.432, 1.369, 22.186], [10.221, 3.722, 16.903], [1.68, 0.229, 22.603], [3.409, 5.722, 17.293], [5.179, 2.666, 22.57], [8.681, 9.033, 18.97], [1.69, 7.922, 22.549], [3.449, 7.871, 20.597], [-0.073, 1.37, 22.185], [0.674, 5.414, 12.273], [3.44, 6.624, 22.185], [0.418, 0.915, 17.609], [8.686, 7.919, 22.563], [6.899, 6.271, 16.934], [1.686, 5.482, 22.609], [1.674, 2.668, 22.552], [5.186, 9.284, 21.081], [8.736, 5.106, 17.151], [8.682, 0.224, 22.611], [3.435, -0.102, 20.791], [5.19, 7.92, 22.561], [6.976, 2.474, 18.504], [4.993, 10.09, 17.1], [5.185, 4.033, 21.094], [7.279, 8.866, 16.757], [1.48, 4.93, 17.269], [1.482, 3.735, 18.866], [5.257, 5.102, 17.414], [5.177, 0.223, 22.608], [8.655, 1.334, 18.583], [8.071, 5.369, 14.93], [6.93, 1.37, 22.193], [6.371, 0.952, 17.46], [8.681, 9.283, 21.084], [1.674, 8.991, 18.972], [8.688, 5.476, 22.615], [3.44, 2.619, 20.604], [7.089, 3.613, 16.709], [3.437, 5.146, 20.801], [-0.093, 7.648, 18.488], [6.979, 9.164, 13.619], [5.398, 3.775, 18.841], [8.788, 0.694, 15.495], [8.673, 2.667, 22.568], [6.928, 2.617, 20.608], [1.684, 9.288, 21.077], [2.24, 4.061, 15.652], [-0.068, 5.144, 20.8], [3.362, 7.39, 18.596], [5.349, 9.106, 18.875], [-0.162, 2.546, 18.52], [8.6, 3.861, 18.889], [1.55, 6.471, 18.719], [4.886, 4.39, 15.279], [1.854, 10.088, 17.254], [5.258, 6.556, 18.786], [-0.07, 7.869, 20.6], [6.938, 6.624, 22.192], [6.759, 3.997, 14.735], [6.939, 7.868, 20.602], [5.591, 7.348, 14.613], [1.805, 9.819, 15.282], [3.441, 8.598, 17.068], [-0.072, 6.247, 16.785], [3.011, 0.303, 13.815], [0.816, 8.252, 14.471], [7.549, 7.459, 15.14], [-0.083, 8.951, 16.945], [8.874, 10.168, 13.638], [3.455, 0.734, 17.306]]}, "run_times": ["melt and quench of 2 cells with the learned potential PET-MAD, 64 runs (154 atoms): 2,725 to 5,747 s each on 4 vCPUs (AMD EPYC, Intel Xeon).", "r²SCAN relaxation in VASP, 128 runs (154 atoms): 889 to 4,118 s each on 16 vCPUs (AMD EPYC, Intel Xeon).", "HSE06 single point in VASP, 4 runs (154 atoms): 1,072 to 1,148 s each on 16 vCPUs (AMD EPYC, Intel Xeon)."]}